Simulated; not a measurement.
{"formula": "Ba3Cu2As4", "space_group": "C2/m", "property": "electric field gradients and quadrupole couplings", "method": {"name": "r²SCAN+rVV10", "program": "dft", "known_error": "In our tests on 74 crystals, 83 quadrupole couplings of various elements lay typically 10% from the measured ones, and within 25% four times in five, though small ones can be far off."}, "notes": ["The gradients are for atoms at rest. Vzz is the tensor's principal value of largest size. A coupling is the size of eQVzz/h, for the isotope's tabulated quadrupole moment Q (Stone, IAEA, INDC(NDS)-0833, 2021). A site's number counts its element's sites in the structure's order."], "caution": "Some of these results are doubtful; see the notes after them.", "values": {"sites": {"Ba1": {"Vzz_1e21_V_per_m2": -12.3, "asymmetry": 0.21, "isotope": "137Ba", "quadrupole_coupling_size_MHz": 69.9, "highest_NQR_line_MHz": 35.2}, "Ba2": {"Vzz_1e21_V_per_m2": -5.24, "asymmetry": 0.61, "isotope": "137Ba", "quadrupole_coupling_size_MHz": 29.9, "highest_NQR_line_MHz": 15.9}, "Cu": {"Vzz_1e21_V_per_m2": -6.02, "asymmetry": 0.93, "Vzz_axis": "along b", "isotope": "63Cu", "quadrupole_coupling_size_MHz": 32.0, "highest_NQR_line_MHz": 18.2}, "As1": {"Vzz_1e21_V_per_m2": -8.14, "asymmetry": 0.17, "isotope": "75As", "quadrupole_coupling_size_MHz": 61.2, "highest_NQR_line_MHz": 30.8}, "As2": {"Vzz_1e21_V_per_m2": -26.4, "asymmetry": 0.84, "isotope": "75As", "quadrupole_coupling_size_MHz": 198, "highest_NQR_line_MHz": 110}}}, "structure": {"cell": {"a": 12.22, "b": 4.283, "c": 9.177, "beta": 100.45}, "sites": [["Ba", "2a", 0, 0, 0], ["Ba", "4i", 0.3614, 0, 0.3449], ["Cu", "4i", 0.3683, 0, 0.729], ["As", "4i", 0.0895, 0, 0.3575], ["As", "4i", 0.277, 0, 0.9374]], "relaxed_in": "r²SCAN+rVV10", "starting_structure": "a calculated one from the Alexandria database"}, "ground_state": {"method": "r²SCAN+rVV10", "program": "dft", "energy_above_hull_meV_per_atom": 14, "magnetic_order": "none"}, "notes_on_the_results": {"notes": ["By Löwdin's projections, Cu's d orbitals hold 9.73 electrons, and dxy + dx²−y² − (dxz + dyz)/2 − dz² is +0.06, with z along the axis of Vzz. These counts move charge from anions to cations, so they compare only between sites with like neighbours, and to about 0.03 electron. A positive imbalance makes Vzz more positive, but uneven p orbitals, which aren't counted, often outweigh it.", "At Ba1, Ba2, As1 and As2, a coarser mesh of k-points may change the gradient by up to a quarter, or by 0.04 × 10²¹ V/m² where it is small.", "Where the asymmetry is near 1, Vzz's sign and axis say little.", "The remaining notes are on the crystal's structure and ground state.", "The ground state's bands, in r²SCAN+rVV10, touch or overlap only slightly, and that functional can close a real gap."]}, "run_times": {"this_property": ["r²SCAN+rVV10 single point with electric field gradients, 2 runs (9 atoms): 24 s (810 k-points) and 48 s (1,920 k-points) on 16 vCPUs (AMD EPYC).", "r²SCAN+rVV10 single point (9 atoms, 400 k-points): 18 s on 16 vCPUs (AMD EPYC).", "Together these used 24 vCPU-minutes."]}}